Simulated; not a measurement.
{"reaction": "Ni(MeCp)2 + NH3 → Ni(MeCp)(NH2) + MeCpH", "what": "Exchange of MeCp in bis(methylcyclopentadienyl)nickel with NH3, in the gas", "ligands": {"MeCp": "methylcyclopentadienyl", "NH2": "amido"}, "about": "Each species is calculated as one uncharged molecule in vacuum, in its lowest form found, whatever its form in a real solid, liquid or vapour. Molecules are chosen to fill series, and some have never been made.", "series": ["Exchange of X in NiX2 with NH3, in the gas", "Exchange of MeCp in Ni(MeCp)2 with a co-reactant, in the gas"], "method": {"program": "The DFT code, in Gaussian basis sets, with all electrons and scalar relativity (X2C).", "structures": "Shapes, conformers and spins were searched with the learned potential OrbMol-v2. The lowest few of each spin were then relaxed in PBE0-D3(BJ), which also gave the harmonic vibrations. That used x2c-TZVPPall on C and H, and the energies' basis on other atoms.", "energies": "Single points on those structures, each with a search for lower electronic states, in x2c-TZVPPall (quadruple zeta from K on) with added diffuse functions, and with no counterpoise correction. Open shells are unrestricted, and so is a singlet where that lowers it. Each species has the spin that is lowest in ωB97M-V, which is the main method. ωB97M(2) is a double hybrid. Its second-order term can fail badly for a partly filled d shell, above all in the first row.", "CCSD(T)": "On restricted Hartree–Fock orbitals, in x2c-TZVPPall, plus MP2's change on going to x2c-QZVPPall with added diffuse functions. Hf to Hg instead have cc-pwCVTZ-PP and cc-pwCVQZ-PP, with core potentials. The valence is correlated, with any shells just under it, and the rest is frozen. It isn't extrapolated to a complete basis.", "thermal_terms": "An ideal gas at 1 bar, of rigid rotors with PBE0-D3(BJ)'s unscaled harmonic vibrations. The entropy of modes under about 100 cm⁻¹ is damped by Grimme's formula. Only one conformer counts, so entropies and free energies of floppy molecules are rough. All the methods share these terms, and the spin–orbit shift.", "charges_and_bond_orders": "Intrinsic charges and spin populations come from the DFT code's own form of intrinsic atomic orbitals, and bond orders are Wiberg–Mayer indices in similar orbitals.", "spin_orbit_coupling": "Only degenerate radicals' first-order lowering is counted, from their PBE0 orbitals, or for a free atom from the DFT code's built-in PBE atom."}, "check_against_measurements": "This reaction counts as unchecked, as the check had too few cases like it. On 30 measured exchange enthalpies (nearly all the mean, per ligand, of replacing all of a centre's halides, methyls or hydrides with HF or water), ωB97M-V is off by a mean of 5 kJ/mol (11%), and passes the marks that were set beforehand.", "check_of_the_search": "Of 139 random reactions that were searched again, with 2.5 times the effort and other random starts, 0 of 263 species and 2 of 32 saddles came out over 4 kJ/mol lower. The largest fall in a barrier was 41 kJ/mol (13%). The reaction enthalpies moved by a mean of 0.1 kJ/mol (0.04%). That leaves out 1 whose repeat hadn't ended.", "doubts": ["Some of these results are doubtful; see the notes after them."], "products_less_reactants": {"enthalpy_at_298_K_kJ_per_mol": {"ωB97M-V": 121.4, "PBE0-D3(BJ)": 118.6, "r²SCAN-D4": 124.2, "ωB97M(2)": 148.1, "CCSD(T)": 143.2}, "agreement": "The 5 values agree on its sign. They span 30 kJ/mol, or 24% of ωB97M-V's.", "its_parts_kJ_per_mol": {"ωB97M-V electronic energy": 124.9, "spin–orbit shift": 0.0, "PBE0-D3(BJ) zero-point energy": -1.0, "heating to 298 K": -2.6}, "PBE0-D3(BJ)_entropy_at_298_K_J_per_mol_K": 42, "ωB97M-V_Gibbs_energy_at_1_bar_kJ_per_mol": {"298 K": 109, "500 K": 99, "700 K": 90}, "D3(BJ)_dispersion's_part_of_PBE0's_value_kJ_per_mol": 12.4}, "barrier": {"path": "One step, in the reactant's spin, in which one molecule of the co-reactant binds to the centre, and passes a hydrogen to the leaving ligand's donor atom. No other mechanism was searched, and one may be faster. Any complex of the two reactants isn't calculated here. Where a Lewis acid meets a base such as NH3 or H2O, the barrier from their complex can be higher by 100 kJ/mol or more.", "search": "It's the lowest found in 24 tries with the learned potential OrbMol-v2, refined in PBE0-D3(BJ). It was followed downhill to both sides in PBE0-D3(BJ) too.", "check_against_measurements": "This kind of step is unchecked, as the check had no such case. A check on 9 measured activation energies (of β-hydride elimination from alkyls of B, Al and Ga, and of the decay of SiH4, Si2H6 and GeH4) missed its marks, as only 5 gave a saddle in PBE0. With ωB97M-V added for such saddles, 9 of the same cases give one, and ωB97M-V is off by a mean of 10 kJ/mol (6.3%), and most on Si2H6, whose saddle lies under its products. Its changes between like molecules are 83% off, and too few are clear for a verdict.", "from_the_separate_reactants_to_the_saddle_without_tunnelling": {"enthalpy_at_298_K_kJ_per_mol": {"ωB97M-V": 131.2, "PBE0-D3(BJ)": 119.9, "r²SCAN-D4": 120.5, "ωB97M(2)": 165.1}, "agreement": "The 4 values agree on its sign. They span 45 kJ/mol, or 34% of ωB97M-V's.", "no_value": {"CCSD(T)": "A run failed, or lacked memory."}, "its_parts_kJ_per_mol": {"ωB97M-V electronic energy": 138.6, "spin–orbit shift": 0.0, "PBE0-D3(BJ) zero-point energy": -3.0, "heating to 298 K": -4.4}, "PBE0-D3(BJ)_entropy_at_298_K_J_per_mol_K": -152, "ωB97M-V_Gibbs_energy_at_1_bar_kJ_per_mol": {"298 K": 177, "500 K": 208, "700 K": 240}, "D3(BJ)_dispersion's_part_of_PBE0's_value_kJ_per_mol": -15.1}, "saddle_in_PBE0-D3(BJ)": {"imaginary_wavenumber_cm⁻¹": 424, "breaking": [{"bond": "N–H", "length_Å": 1.65, "order": 0.23}, {"bond": "Ni–C", "length_Å": 3.316, "order": 0.02}], "forming": [{"bond": "C–H", "length_Å": 1.204, "order": 0.61}, {"bond": "Ni–N", "length_Å": 1.906, "order": 0.56}], "moving_hydrogen's_intrinsic_charge_e": 0.25, "centre's_intrinsic_charge_e": 1.15, "atoms_Å": "Ni 0.000 0.000 0.000; C 3.301 0.317 -0.006; C 2.805 -0.931 -0.592; C 3.170 -2.287 -0.113; C 1.883 -0.604 -1.550; C 1.866 0.839 -1.713; C 2.760 1.384 -0.845; H 4.304 0.374 0.407; H 2.577 -3.058 -0.606; H 3.021 -2.379 0.967; H 4.227 -2.499 -0.301; H 1.334 -1.314 -2.154; H 1.253 1.378 -2.421; H 2.954 2.438 -0.707; C -1.772 -1.173 -0.458; C -1.463 -0.375 -1.594; C -1.196 -0.871 -2.973; C -1.550 0.976 -1.186; C -1.937 1.016 0.179; C -2.092 -0.315 0.622; H -1.787 -2.252 -0.437; H -0.799 -1.887 -2.963; H -0.486 -0.234 -3.503; H -2.119 -0.889 -3.559; H -1.353 1.834 -1.812; H -2.067 1.905 0.775; H -2.331 -0.626 1.627; N 1.037 0.115 1.596; H 2.513 0.365 0.902; H 0.652 0.742 2.292; H 1.179 -0.769 2.071"}}, "rates": {"method": "Transition-state theory for this one path, with no tunnelling or recrossing, for a free precursor molecule in 100 Pa of the co-reactant. It's capped where the step or its reverse would outrun the collisions of hard spheres 5 Å across. Where the two bind by over about 90 kJ/mol, most of the precursor can be held as their complex, and reacts more slowly than this. It's the forward rate alone, in the high-pressure limit, so a small molecule at a reactor's pressure can be far slower, and a surface far faster. The rates aren't checked against measurements, and an error of 10 kJ/mol changes one 8-fold at 300 °C. The methods share their entropies, whose error can be tenfold too, and isn't in the spread.", "200 °C": {"log10_of_the_rate_per_s": {"ωB97M-V": -12.5, "PBE0-D3(BJ)": -11.3, "r²SCAN-D4": -11.4, "ωB97M(2)": -16.3}, "spread_across_methods_in_powers_of_ten": 5.0, "in_ωB97M-V": {"set_by": "the saddle", "ΔH_kJ_per_mol": 132, "log10_of_the_prefactor_of_exp(−ΔH/RT)_per_s": 2.0}}, "300 °C": {"log10_of_the_rate_per_s": {"ωB97M-V": -10.0, "PBE0-D3(BJ)": -8.9, "r²SCAN-D4": -9.0, "ωB97M(2)": -13.1}, "spread_across_methods_in_powers_of_ten": 4.1, "in_ωB97M-V": {"set_by": "the saddle", "ΔH_kJ_per_mol": 132, "log10_of_the_prefactor_of_exp(−ΔH/RT)_per_s": 2.1}}, "400 °C": {"log10_of_the_rate_per_s": {"ωB97M-V": -8.1, "PBE0-D3(BJ)": -7.3, "r²SCAN-D4": -7.3, "ωB97M(2)": -10.8}, "spread_across_methods_in_powers_of_ten": 3.5, "in_ωB97M-V": {"set_by": "the saddle", "ΔH_kJ_per_mol": 133, "log10_of_the_prefactor_of_exp(−ΔH/RT)_per_s": 2.2}}}, "species": [{"species": "Ni(MeCp)2", "name": "bis(methylcyclopentadienyl)nickel", "formula": "C12H14Ni", "spin": "triplet", "⟨S²⟩_in_ωB97M-V": 2.011, "spins_tried": ["singlet", "triplet"], "electronic_energies_of_other_low_spins_over_this_one_kJ_per_mol": {"broken-symmetry singlet (a mixture of spins, with ⟨S²⟩ = 1.01 in ωB97M-V)": {"ωB97M-V": 42.9, "PBE0-D3(BJ)": 38.9, "r²SCAN-D4": 33.4, "ωB97M(2)": 23.8}}, "starts_relaxed": {"by the learned potential": 66, "by DFT, until clearly higher": 6}, "in_PBE0-D3(BJ)": {"bonds_to_the_centre": [{"ligand": "MeCp", "count": 2, "binds": "by 5 of its 5 possible donor atoms", "distances_Å": {"Ni–C": [2.175, 2.175, 2.178, 2.178, 2.187]}, "sum_of_those_bonds'_orders": 0.89, "ligand's_intrinsic_charge_e": -0.58}], "angles_degrees": {"MeCp–Ni–MeCp": [178]}, "centre's_charge_e": {"intrinsic": 1.16, "Bader": 0.84}, "centre's_intrinsic_spin_population": 1.31, "dipole_moment_D": 0.48, "highest_filled_level_eV": -5.03, "orbital_gap_eV": 4.2, "zero_point_energy_kJ_per_mol": 584.2, "entropy_at_298_K_J_per_mol_K": 483, "strongest_harmonic_infrared_bands_[cm⁻¹,km/mol]": [[786, 101], [802, 64], [859, 34], [1049, 37], [3043, 74]], "atoms_Å": "Ni 0.000 0.000 0.000; C 1.971 0.168 0.906; C 1.936 -1.010 0.117; C 2.142 -2.405 0.599; C 1.692 -0.609 -1.222; C 1.586 0.804 -1.259; C 1.758 1.285 0.060; H 2.121 0.201 1.974; H 1.597 -3.123 -0.016; H 1.807 -2.523 1.630; H 3.200 -2.680 0.563; H 1.590 -1.275 -2.066; H 1.383 1.403 -2.133; H 1.712 2.318 0.370; C -1.614 -1.309 0.643; C -1.853 -0.925 -0.701; C -1.962 -1.835 -1.876; C -1.996 0.487 -0.713; C -1.853 0.967 0.613; C -1.616 -0.145 1.453; H -1.444 -2.319 0.984; H -1.350 -2.729 -1.744; H -1.641 -1.340 -2.793; H -2.995 -2.164 -2.024; H -2.170 1.090 -1.591; H -1.894 2.000 0.922; H -1.444 -0.113 2.518"}}, {"species": "NH3", "name": "ammonia", "formula": "H3N", "smiles": "N", "spin": "singlet"}, {"species": "Ni(MeCp)(NH2)", "name": "amido(methylcyclopentadienyl)nickel", "formula": "C6H9NNi", "spin": "triplet", "⟨S²⟩_in_ωB97M-V": 2.012, "spins_tried": ["singlet", "triplet"], "electronic_energies_of_other_low_spins_over_this_one_kJ_per_mol": {"broken-symmetry singlet (a mixture of spins, with ⟨S²⟩ = 0.85 in ωB97M-V)": {"ωB97M-V": 39.6, "PBE0-D3(BJ)": 37.5, "r²SCAN-D4": 26.2, "ωB97M(2)": 12.9}}, "starts_relaxed": {"by the learned potential": 66, "by DFT, until clearly higher": 5}, "in_PBE0-D3(BJ)": {"bonds_to_the_centre": [{"ligand": "MeCp", "count": 1, "binds": "by 5 of its 5 possible donor atoms", "distances_Å": {"Ni–C": [2.128, 2.131, 2.158, 2.162, 2.181]}, "sum_of_those_bonds'_orders": 0.93, "ligand's_intrinsic_charge_e": -0.59}, {"ligand": "NH2", "count": 1, "distances_Å": {"Ni–N": 1.792}, "bond_order": 0.81, "relaxed_force_constant_N_per_m": 337, "ligand's_intrinsic_charge_e": -0.5}], "angles_degrees": {"MeCp–Ni–N": [157]}, "centre's_charge_e": {"intrinsic": 1.09, "Bader": 0.89}, "centre's_intrinsic_spin_population": 1.45, "dipole_moment_D": 0.25, "highest_filled_level_eV": -5.79, "orbital_gap_eV": 4.08, "zero_point_energy_kJ_per_mol": 357.1, "entropy_at_298_K_J_per_mol_K": 405, "strongest_harmonic_infrared_bands_[cm⁻¹,km/mol]": [[350, 76], [604, 35], [691, 66], [817, 74], [3046, 31]], "atoms_Å": "Ni 0.000 0.000 0.000; C -1.115 -0.754 1.691; C 0.085 -0.171 2.173; C 0.194 0.959 3.138; C 1.163 -0.886 1.587; C 0.632 -1.891 0.743; C -0.783 -1.810 0.807; H -2.113 -0.420 1.931; H 0.224 0.591 4.167; H 1.103 1.538 2.969; H -0.658 1.635 3.055; H 2.210 -0.671 1.735; H 1.202 -2.590 0.150; H -1.481 -2.435 0.272; N 0.004 1.566 -0.872; H 0.011 1.648 -1.877; H 0.002 2.487 -0.464"}}, {"species": "MeCpH", "name": "1-methylcyclopentadiene", "formula": "C6H8", "smiles": "CC1=CC=CC1", "spin": "singlet"}], "notes_on_the_results": {"doubts": ["CCSD(T) is unsure for Ni(MeCp)(NH2), whose T1 diagnostic is 0.044."]}, "run_times": ["search over shapes, conformers and spins, with the learned potential OrbMol-v2, 4 runs (4 to 27 atoms): 11 to 372 s each on 4 vCPUs (AMD EPYC).", "PBE0-D3(BJ) relaxations and vibrations, in the DFT code (27 atoms): 1,938 s on 16 vCPUs (AMD EPYC).", "single points in four functionals, with PBE0's charges and bond orders, in the DFT code, 3 runs (27 to 31 atoms): 287 to 615 s each on 16 vCPUs (AMD EPYC).", "PBE0-D3(BJ) relaxations and vibrations, in the DFT code, 2 runs (4 to 14 atoms): 7 to 38 s each on 4 vCPUs (AMD EPYC).", "single points in four functionals, with PBE0's charges and bond orders, in the DFT code, 2 runs (4 to 14 atoms): 15 to 54 s each on 4 vCPUs (AMD EPYC).", "PBE0-D3(BJ) relaxations and vibrations, in the DFT code (17 atoms): 1,278 s on 8 vCPUs (AMD EPYC).", "single points in four functionals, with PBE0's charges and bond orders, in the DFT code, 2 runs (17 atoms): 310 to 482 s each on 8 vCPUs (AMD EPYC).", "CCSD(T) in a triple-zeta basis, and MP2 in a quadruple-zeta one, in the DFT code (27 atoms): 208 s on one H200.", "CCSD(T) in a triple-zeta basis, and MP2 in a quadruple-zeta one, in the DFT code (4 atoms): 3 s on 4 vCPUs (AMD EPYC).", "CCSD(T) in a triple-zeta basis, and MP2 in a quadruple-zeta one, in the DFT code, in which at least one calculation stopped for want of memory (17 atoms): 344 s on 16 vCPUs (AMD EPYC).", "CCSD(T) in a triple-zeta basis, and MP2 in a quadruple-zeta one, in the DFT code (17 atoms): 3,931 s on 32 vCPUs (AMD EPYC).", "CCSD(T) in a triple-zeta basis, and MP2 in a quadruple-zeta one, in the DFT code (14 atoms): 27 s on 16 vCPUs (AMD EPYC).", "search for the saddle point, with the learned potential OrbMol-v2 (31 atoms): 854 s on 4 vCPUs (AMD EPYC).", "PBE0-D3(BJ) saddle search and vibrations, in the DFT code (31 atoms): 1,131 s on 16 vCPUs (AMD EPYC).", "CCSD(T), not tried on CPUs once it had given no value on a GPU: 2 s on 4 vCPUs (AMD EPYC)."]}